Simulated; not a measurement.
{"formula": "La2CuAlSe5", "space_group": "Cmc2_1", "property": "relaxed structure and formation energy", "method": {"name": "r²SCAN", "program": "dft", "known_error": "On compounds other than oxides and halides in our tests, it missed measured formation enthalpies by 0.06 eV per atom and volumes by 1.6% on average. Its competing phases and elements may have used any of our builds. Put on one zero, their energies agreed within 0.13 meV per atom in nine of ten, but about one magnetic run in fifty ended in another state."}, "notes": ["A learned potential took the relaxation's first steps, and DFT finished it. No distortion of lower symmetry was looked for, except any that an order of spins or orbitals brings, so the crystal may be unstable against one.", "The hull is built from a list of measured and predicted phases of these elements, in the same method. Most of those were relaxed by a learned potential and then loosely by DFT, which in a few left the potential's cell as it was.", "In our tests the cohesive energies of 22 transition metals missed by 0.4 eV per atom on average, and a compound carries its elements' errors in proportion.", "A label such as La1 counts that element's sites, in the structure's order.", "Our list of phases has no other structure of this formula, so none was compared.", "r²SCAN puts Cu's and Ag's filled d levels too high, so such a compound's gap is typically 0.6 to 1.1 eV too narrow, and can close."], "structure": {"cell": {"a": 4.162, "b": 18.023, "c": 11.645}, "sites": [["La", "4a", 0, 0.1131, 0], ["La", "4a", 0, 0.1199, 0.3792], ["Cu", "4a", 0, 0.2519, 0.5667], ["Al", "4a", 0, 0.4049, 0.2119], ["Se", "4a", 0, 0.0419, 0.6315], ["Se", "4a", 0, 0.3035, 0.3511], ["Se", "4a", 0, 0.311, 0.0443], ["Se", "4a", 0, 0.3575, 0.686], ["Se", "4a", 0, 0.4917, 0.3885]], "relaxed_in": "r²SCAN", "before_relaxation": {"source": "a calculated one from the Alexandria database", "space_group": "Cmc2_1", "cell": {"a": 4.174, "b": 18.1, "c": 11.689}, "sites": [["La", "4a", 0, 0.1128, 0], ["La", "4a", 0, 0.1202, 0.3792], ["Cu", "4a", 0, 0.2535, 0.5649], ["Al", "4a", 0, 0.4057, 0.212], ["Se", "4a", 0, 0.0417, 0.6284], ["Se", "4a", 0, 0.3037, 0.3514], ["Se", "4a", 0, 0.3114, 0.0441], ["Se", "4a", 0, 0.359, 0.6861], ["Se", "4a", 0, 0.4921, 0.3885]]}}, "values": {"formation_energy_eV_per_atom": -1.611, "energy_above_hull_meV_per_atom": 29, "cohesive_energy_eV_per_atom": 4.72, "band_gap_eV": 1.17, "gap_is_direct": false, "least_direct_gap_eV": 1.28, "density_g_per_cm3": 5.8, "volume_Å3_per_atom": 24.26, "magnetic_order": "none", "dimensions_of_bonding": 3, "is_polar": true, "nearest_neighbours_Å": {"Cu–Se": 2.36, "Al–Se": 2.44, "La–Se": 3.05}, "neighbours": {"La1": "8 Se (7 at 3.05 to 3.18 and 1 at 3.60 Å) and 2 Cu at 3.29 Å", "La2": "8 Se at 3.09 to 3.33 Å and 1 Cu at 3.23 Å [1 more Se at 4.10 Å]", "Cu": "4 Se (1 at 2.36, 2 at 2.38 and 1 at 2.68 Å) and 3 La (1 at 3.23 and 2 at 3.29 Å) [CuSe₄, with angles of 94, 106, 117 and 122°]", "Al": "5 Se (1 at 2.44, 2 at 2.48 and 2 at 2.58 Å) [AlSe₅ trigonal bipyramid]", "Se1": "2 Al at 2.48 Å (114° apart) and 2 La at 3.18 and 3.26 Å", "Se2": "1 Al at 2.44 Å, 1 Cu at 2.68 Å (Al–Se–Cu 152°) and 3 La (2 at 3.10 and 1 at 3.33 Å)", "Se3": "2 Cu at 2.38 Å, 1 Al at 2.58 Å and 3 La (2 at 3.10 and 1 at 3.60 Å)", "Se4": "1 Cu at 2.36 Å and 4 La (2 at 3.05 and 2 at 3.09 Å)", "Se5": "1 Al at 2.58 Å and 4 La (2 at 3.10 and 2 at 3.11 Å)"}, "shortest_distances_of_other_pairs_Å": {"Cu–Al": 3.9, "La–Al": 3.96}, "lowest_mixture_of_other_formulas": [{"formula": "La9Al5Se21", "space_group": "R3", "share_of_atoms": 0.556, "formation_energy_eV_per_atom": -1.898, "structure_is_from": "the Materials Project"}, {"formula": "LaCuSe2", "space_group": "P2_1/c", "share_of_atoms": 0.318, "formation_energy_eV_per_atom": -1.544, "structure_is_from": "the Materials Project"}, {"formula": "CuAlSe2", "space_group": "I-42d", "share_of_atoms": 0.127, "formation_energy_eV_per_atom": -0.753, "structure_is_from": "the Materials Project"}], "energy_above_that_mixture_meV_per_atom": 29}, "notes_on_the_results": {"notes": ["Through its 8 Se, La1 shares faces with 3 La and 2 Cu, edges with 3 La and 2 Al, and corners with 4 La and 3 Al. Through its 8 Se, La2 shares faces with 3 La and 1 Cu, edges with 3 La and 2 Al, and corners with 4 La, 4 Cu and 3 Al. Through its 4 Se, Cu shares faces with 3 La, and corners with 4 La, 2 Cu (Cu–Se–Cu 122°) and 3 Al. Through its 5 Se, Al shares edges with 4 La, and corners with 6 La, 3 Cu and 2 Al (Al–Se–Al 114°).", "The formation energy is relative to double hcp La, fcc Cu, fcc Al and trigonal Se.", "No moments survive from a start with parallel spins.", "The band gap is indirect, from Γ to the zone-boundary point k = (0, 1, 0). The least direct gap lies at Γ. Here k is in the reciprocal axes of the conventional cell."]}, "run_times": {"relaxation_and_ground_state": ["The learned potential PET-MAD, first guess at the structure, which DFT may not use (18 atoms): 13 s on 4 vCPUs (AMD EPYC).", "r²SCAN single point, 2 runs (18 atoms): 35 s (24 k-points, spin-polarised) and 42 s (80 k-points) on 4 vCPUs (AMD EPYC).", "r²SCAN relaxation (18 atoms, 24 k-points, 7 steps): 57 s on 4 vCPUs (AMD EPYC).", "r²SCAN single point with band energies (18 atoms, 24 k-points, bands at 48 k-points): 20 s on 16 vCPUs (AMD EPYC).", "r²SCAN single point with band energies (18 atoms, 24 k-points, bands at 8 k-points): 24 s on 4 vCPUs (AMD EPYC).", "Together these used 17 vCPU-minutes."]}}